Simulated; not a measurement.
{"formula": "Ir2Zn", "space_group": "Cm", "property": "band gap", "method": {"name": "HSE06, without phonons or spin–orbit coupling", "program": "dft", "known_error": "In our tests HSE06 closed several narrow gaps, of up to 0.3 eV, and an optical one of 0.75 eV. A zero can also be false where the real crystal has a lower symmetry."}, "caution": "The crystal's structure or ground state is in some doubt; see the notes after the results.", "values": {"band_gap_eV": 0.0, "band_gap_with_spin_orbit_eV": null}, "structure": {"cell": {"a": 9.828, "b": 2.738, "c": 6.405, "beta": 103.19}, "sites": [["Ir", "2a", 0, 0, 0], ["Ir", "2a", 0.0654, 0, 0.6182], ["Ir", "2a", 0.3406, 0, 0.6655], ["Ir", "2a", 0.6694, 0, 0.3292], ["Zn", "2a", 0.3942, 0, 0.2826], ["Zn", "2a", 0.7242, 0, 0.9434]], "relaxed_in": "r²SCAN", "starting_structure": "a calculated one from the Alexandria database"}, "ground_state": {"method": "r²SCAN", "program": "dft", "energy_above_hull_meV_per_atom": 38, "band_gap_eV": 0.0, "band_gap_with_spin_orbit_eV": 0.0, "magnetic_order": "none"}, "notes_on_the_results": {"notes": ["HSE06 with spin–orbit coupling wasn't run, since so plain a metal would have no gap with it either.", "The remaining notes are on the crystal's structure and ground state.", "Learned potentials relaxed some other structures of this formula and put them higher, and DFT didn't calculate them, so one may still be lower."]}, "run_times": {"this_property": ["HSE06 single point with band energies (6 atoms, 225 k-points, bands at 13 k-points): 33 s on 16 vCPUs (AMD EPYC)."]}}